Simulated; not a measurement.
{"title": "Selective deposition: a molecule's loss from a full layer of iPrOH [isopropanol] on bare W(110), by H₂ [hydrogen]", "notation": "A star marks what is bound to the surface. Where an atom or a bond is called the face's, it may be the layer's.", "scope": "Only a few sorts of loss were searched, and “the by-product” is whatever leaves the layer. The co-reactant has to react within the layer. Any that splits elsewhere on the metal and diffuses in is left out. No other isomer of what leaves was searched.", "series": [{"series": "Selective deposition: a molecule's loss from a layer of iPrOH [isopropanol] on each surface, by H₂ [hydrogen]", "what_changes": "the surface"}, {"series": "Selective deposition: a molecule's loss from a layer of each inhibitor on bare W(110), by H₂ [hydrogen]", "what_changes": "the inhibitor"}, {"series": "Selective deposition: a molecule's loss from a layer of iPrOH [isopropanol] on bare W(110), by each co-reactant", "what_changes": "the co-reactant"}], "method": {"slab": "The slab was cut from the bulk crystal, with 4 atomic layers. The lowest 2 are held at the bulk's places. Its pattern was then repeated in a wider cell. It carries a layer of C₃H₇O from iPrOH, held by O–W bonds (iPrOH → C₃H₇O* + ½ H₂), with 6 in the cell, or 4.0 per nm². Learned potentials proposed that packing, and it's full by our own criterion. For each sort of loss up to three molecules were tried, from the half that the potential finds better held (or the nearest pairs, for a disulfide), and the easiest is given. A weaker one may go sooner, and the last ones later. For this record DFT relaxed all but the 42 held atoms of the slab's 150 (W₈₄C₁₈H₄₂O₆), in a periodic cell of 12.94 by 12.94 Å at 118° (1.48 nm²) that is 27.5 Å high.", "dft": "Plane-wave PAW DFT, with a cutoff of 540 eV (around which the plane waves fade out), a 2×2 mesh of k-points shifted from Γ by 0.5 and 0.5 of a step, Gaussian smearing of 0.2 eV and a dipole correction. Each gas is one molecule in a box, at the same cutoff. Structures were converged on r²SCAN+rVV10's own forces, to 0.03 eV/Å unless a doubt says otherwise, by our optimiser, in which a learned potential only chooses the next point. Each energy is then a single point with a search for lower electronic states, magnetic ones included. The values in optB88-vdW, rev-vdW-DF2 and RPBE are such single points on r²SCAN+rVV10's structures, and not those methods' own minima or saddles. RPBE has no dispersion term, so can put a state that dispersion binds, as it does a large adsorbed molecule, far too high.", "search_for_poses": "The bound state is the lowest unreacted one that the searches for reactions met, so only places near the reacting sites were tried.", "search_for_reactions": "The sorts of reaction were chosen by rule, from the molecule's groups and the face's sites. Each was searched with the potential PET-MAD (PET-MAD-S 1.6, learned from r²SCAN without spin), with D3(BJ) added, from many docked starts at a few sites of each kind, by climbing from half-made bonds and by driving them. DFT followed the likeliest paths of the likeliest sorts, going by their tops and by how firmly their products are held. A product is its own path's, and a lower one may lie at another site. A saddle has a negative curvature in DFT, and was followed down on both sides. No barrier was searched for between the gas, the bound state and a path's own start. A lower path, or another reaction altogether, may exist.", "warnings": "The optimiser's points go through the program's interface for dynamics, which can warn of a trajectory's energy whenever the search jumps to an unrelated structure. A real change of electronic state at a given structure shows against its single point, and is then listed as a doubt.", "states": "All of these are r²SCAN+rVV10's, unless a key names another method. An atom's number is its place in the cell, and a bonded neighbour is any atom within about 1.3 times the sum of the covalent radii, which at a saddle can be a mere contact. Energies count from the surface before the step, with any arriving gas far away. An imaginary wavenumber is from DFT's curvature along a direction that the optimiser's model gave, so its size is a lower limit. Where a molecule has no bound empty level, its LUMO is a state of its box. The dipole is the whole cell's, and is positive where its positive end is on top. Lists of vibrations hold the other atoms still, and so can give a smaller imaginary one. Positions are those of the molecule and the atoms that hold it, with the vacuum along +z."}, "known_errors": ["This method's transition states missed our check against measurements: r²SCAN+rVV10 put 18 of 19, mostly of small molecules on silicon and metals, lower against the gas than experiments do, and was off by 0.38 eV on average (76% of their mean size, or 3.7 decades in a rate at 250 °C), and rev-vdW-DF2 by 0.30 eV (59%). A second check judged r²SCAN+rVV10's mean errors by pass marks that we fixed beforehand. Its measurements are mostly of small molecules, and its desorptions mostly of weakly bound ones, near 200 K. The 55 free-energy barriers to desorption from metals were 22% off, mostly too high, which passes, but is no better than guessing one value for all (rev-vdW-DF2 was 30% off, mostly too low, and misses). Without Au and Ag r²SCAN+rVV10's error is 32%, which would miss. The 31 on bare oxides and graphite were 18% off, which passes (rev-vdW-DF2 was 29% off, and misses). The 20 prefactors of desorption were 1.5 decades off, mostly too high, which only just passes, but is no better than guessing one value for all. The 16 free-energy barriers to a first reaction on metals were 26% off, mostly too low, which misses (rev-vdW-DF2 was 26% off, mostly too low, and misses). The 14 free-energy barriers to a layer's decomposition on metals were 51% off, mostly too high, which misses, and is no better than guessing one value for all (rev-vdW-DF2 was 50% off, and misses). The worst was four times too high, in a perfect layer that left its fragments no free site, and 3 more layers gave no value. The 10 chances that a precursor reacts at a collision were 4.2 decades off, too high in 8, which misses, and is no better than guessing one value for all (rev-vdW-DF2 was 4.0 decades off, too high in 8, and misses). About half of those references are our estimates from the dose that saturates a face, whereas the calculation is for its best site. The 12 chances that H₂ or CH₄ reacts at a collision with a metal were 1.6 decades off, too high in 12, which passes (rev-vdW-DF2 was 1.0 decades off, too high in 10, and passes). The 43 full layers' densities were 27% off, which misses. On metals the outcome was right for 42 of 43 molecules that react on heating, and 18 of 27 that leave whole, which misses. Another 5 of its slowest cases hadn't ended. No rate was checked for a precursor of Mo, Ru or Hf, on a native oxide, or for any precursor on a layer.", "Outside the rates, energies are electronic ones, extrapolated to no smearing, with no zero-point, thermal or entropy terms and no spin–orbit coupling. They hold for this slab and coverage, and the slab's size wasn't varied for this case.", "The layer is one small, perfect patch, and its neighbours' rearranging adds noise to every energy. A molecule beside a gap, a step or an earlier loss may go much sooner. One that has made further bonds to the face or to its neighbours, which this layer leaves out, may go much later.", "These are calculated steps on ideal slabs, and no forecast of whether or where a film grows, even where the methods agree. A rule that we built on such steps called 22 of 50 published cases of selective deposition rightly (44%), where always saying “no selectivity” gets 25."], "doubts": ["Some of these results are doubtful; see the notes after them."], "reactions": [{"sort": "the group's replacement by the co-reactant", "equation": "C₃H₇O* + H₂ → iPrOH + H*", "reacting_bonds": {"where_the_path's_search_began": "at a W atom bonded to one O and ten W, for the second molecule that was tried", "bonds_to_form": ["H152–O88"], "bonds_to_break": ["H151–H152"], "pairs_that_the_search_drew_together": ["H151–W77"], "bonds_free_to_break_or_stay": ["O88–W77", "O88–W81", "O88–W82"]}, "outcome": "One saddle was found on the path.", "doubts": ["Some of these results are doubtful; see the notes after them."], "values": [{"quantity": "energy of the highest saddle, from the reactants apart", "eV": {"r²SCAN+rVV10": 0.3, "optB88-vdW": 0.52, "rev-vdW-DF2": 0.4, "RPBE": 0.54}, "agreement": "The slab's 3 methods with dispersion agree on the sign, and span 0.22 eV, or 73% of r²SCAN+rVV10's value. RPBE, without dispersion, has the same sign as r²SCAN+rVV10."}, {"quantity": "largest rise to a saddle on the path itself", "definition": "The energy of the saddle less that of the path's start.", "eV": {"r²SCAN+rVV10": 1.78, "optB88-vdW": 1.69, "rev-vdW-DF2": 1.63, "RPBE": 1.48}, "agreement": "The slab's 3 methods with dispersion span 0.15 eV, or 8% of r²SCAN+rVV10's value."}, {"quantity": "reaction energy with all the products on the surface, from the reactants apart", "eV": {"r²SCAN+rVV10": 0.14, "optB88-vdW": 0.34, "rev-vdW-DF2": 0.25, "RPBE": 0.26}, "agreement": "The slab's 3 methods with dispersion agree on the sign, and span 0.20 eV, or 143% of r²SCAN+rVV10's value. RPBE, without dispersion, has the same sign as r²SCAN+rVV10."}, {"quantity": "reaction energy with the by-product in the gas, from the reactants apart", "eV": {"r²SCAN+rVV10": 0.72, "optB88-vdW": 0.89, "rev-vdW-DF2": 0.68, "RPBE": -0.66}, "agreement": "The slab's 3 methods with dispersion agree on the sign, and span 0.21 eV, or 29% of r²SCAN+rVV10's value. RPBE, without dispersion, has the opposite sign to r²SCAN+rVV10."}, {"quantity": "desorption energy of the by-product, which includes the surface's relaxation afterwards, with no barrier searched for", "eV": {"r²SCAN+rVV10": 0.57, "optB88-vdW": 0.55, "rev-vdW-DF2": 0.43, "RPBE": -0.92}, "agreement": "The slab's 3 methods with dispersion agree on the sign, and span 0.14 eV, or 25% of r²SCAN+rVV10's value. RPBE, without dispersion, has the opposite sign to r²SCAN+rVV10."}], "states": [{"state": "the path's start", "is": "a minimum", "energy_eV": -1.48, "lengths_Å": {"H152–O88": 2.88, "H151–H152": 3.91, "H151–W77": 1.87, "O88–W77": 2.24, "O88–W81": 2.32, "O88–W82": 2.1}, "bonded_neighbours_Å": {"W77": "H151 1.87, O88 2.24, 10 W at 2.65 to 3.18", "W81": "H152 1.89, O88 2.32, 10 W at 2.62 to 3.25", "W82": "O88 2.10, 10 W at 2.63 to 3.19", "O88": "C86 1.46, W82 2.10, W77 2.24, W81 2.32", "H151": "W73 1.87, W77 1.87", "H152": "W81 1.89, W76 1.99, W80 2.10"}, "bader_charges_e": {"W77": 0.38, "W81": 0.29, "W82": 0.23, "O88": -1.2, "H151": -0.46, "H152": -0.48, "sum over the atoms from the gas": -0.95}, "work_function_eV": 2.79, "dipole_e_Å": 1.85, "other_bonds_since_the_reactants": "W73–H151, W76–H152, W80–H152 and W81–H152 formed"}, {"state": "the saddle", "is": "a saddle", "energy_eV": 0.3, "lengths_Å": {"H152–O88": 1.18, "H151–H152": 2.28, "H151–W77": 1.9, "O88–W77": 2.38, "O88–W81": 2.91, "O88–W82": 2.24}, "angles_deg": {"H151–H152–O88": 109, "W77–O88–H152": 69, "W81–O88–H152": 45, "W82–O88–H152": 106}, "imaginary_wavenumber_per_cm": 1157, "bonded_neighbours_Å": {"W77": "H151 1.90, O88 2.38, 10 W at 2.67 to 3.23", "W81": "10 W at 2.60 to 3.23", "W82": "O88 2.24, 10 W at 2.64 to 3.19", "O88": "H152 1.18, C86 1.46, W82 2.24, W77 2.38", "H151": "W77 1.90, W73 1.96", "H152": "O88 1.18"}, "bader_charges_e": {"W77": 0.28, "W81": -0.03, "W82": 0.18, "O88": -1.16, "H151": -0.48, "H152": 0.24}, "work_function_eV": 2.74, "dipole_e_Å": 1.9, "other_bonds_since_the_reactants": "W73–H151 formed"}, {"state": "the path's end", "is": "a minimum", "energy_eV": 0.14, "lengths_Å": {"H152–O88": 0.99, "H151–H152": 2.63, "H151–W77": 1.9, "O88–W77": 2.53, "O88–W81": 3.14, "O88–W82": 2.36}, "bonded_neighbours_Å": {"W77": "H151 1.90, O88 2.53, 10 W at 2.68 to 3.21", "W81": "10 W at 2.58 to 3.21", "W82": "O88 2.36, 10 W at 2.66 to 3.19", "O88": "H152 0.99, C86 1.47, W82 2.36, W77 2.53", "H151": "W77 1.90, W73 2.02, W76 2.11", "H152": "O88 0.99"}, "bader_charges_e": {"W77": 0.23, "W81": -0.09, "W82": 0.12, "O88": -1.18, "H151": -0.5, "H152": 0.56}, "work_function_eV": 2.63, "dipole_e_Å": 1.99, "other_bonds_since_the_reactants": "W73–H151 and W76–H151 formed"}, {"state": "the surface after the step", "is": "a minimum", "lengths_Å": {"H151–W77": 1.91}, "bonded_neighbours_Å": {"W77": "H151 1.91, 10 W at 2.65 to 3.14", "W81": "10 W at 2.60 to 3.20", "W82": "10 W at 2.65 to 3.17", "H151": "W77 1.91, W73 2.03, W76 2.09"}, "bader_charges_e": {"W77": 0.12, "W81": -0.04, "W82": -0.05, "H151": -0.5}, "work_function_eV": 2.97, "dipole_e_Å": 1.7, "other_bonds_since_the_reactants": "W73–H151 and W76–H151 formed"}, {"state": "the leaving gas", "is": "a molecule of C₃H₈O", "lengths_Å": {"H152–O88": 0.96}, "bonded_neighbours_Å": {"O88": "H152 0.96, C86 1.43", "H152": "O88 0.96"}, "bader_charges_e": {"O88": -1.11, "H152": 0.55}, "homo_lumo_gap_eV": {"r²SCAN+rVV10": 6.31}}], "vibrations_at_its_top": {"method": "r²SCAN+rVV10, harmonic, with imaginary wavenumbers written as negative", "moving_atoms": "C3H9O", "zero_point_energy_less_the_reactants_eV": 0.03, "wavenumbers_per_cm": [3116, 3113, 3096, 3088, 3021, 3012, 3010, 1493, 1474, 1471, 1462, 1397, 1382, 1377, 1354, 1309, 1260, 1180, 1151, 1108, 1055, 938, 933, 904, 841, 782, 526, 466, 438, 393, 287, 237, 214, 188, 151, 134, 107, 76, -1166]}, "positions_Å": {"the saddle": "W73 7.52 3.29 12.70; W77 9.95 4.39 12.68; W81 12.73 2.74 12.55; W82 12.53 5.53 12.70; C85 12.74 5.01 16.51; C86 11.39 5.08 15.83; C87 10.31 4.30 16.53; O88 11.53 4.58 14.46; H89 13.52 5.44 15.88; H90 12.71 5.55 17.46; H91 13.00 3.97 16.72; H92 11.09 6.13 15.69; H93 10.15 4.70 17.54; H94 9.38 4.36 15.98; H95 10.59 3.25 16.62; H151 9.13 3.11 13.81; H152 11.35 3.45 14.16", "the surface after the step": "W73 7.52 3.28 12.71; W76 10.18 1.62 12.63; W77 9.99 4.40 12.66; W81 12.70 2.81 12.59; W82 12.52 5.50 12.63; H151 9.22 3.07 13.79"}, "notes_on_the_results": {"doubts": ["At the path's start H151–H152 parted already. No saddle was located for that, and one may lie higher.", "One of the potential's lowest adsorbed complexes reacted as DFT relaxed it, by this step or another, so there may be a way with no barrier."]}}], "rates": {"about": "Rates are by transition-state theory, from each named method's energies on r²SCAN+rVV10's structures, with a value for each temperature. The spread is the range of the methods' logarithms. rev-vdW-DF2 and optB88-vdW are close kin, so their agreement shows little. Gases are ideal, with their translation, rigid rotation, symmetry number and spin. Calculated vibrations are r²SCAN+rVV10's harmonic ones, of the whole molecule and of the surface's light atoms that it engages. A small imaginary one counts as real, and any under 50 cm⁻¹ is raised to that. Every site is taken to cover 0.2 nm², to match the calculated one, to ignore its neighbours and to trap each molecule that strikes it while it's empty. Desorption follows from that by detailed balance. “At once” marks a constant over kT/h, about 10¹³ s⁻¹, where this theory fails and no spread is given. A reaction's rate is how fast an unreacted site is converted for good, if that were its only reaction. A layer's group that leaves as a molecule counts as lost only once it's in the gas. The rate includes the wait for a molecule, so it can't exceed the collisions, and methods that all reach that limit may still differ on the barrier. Tunnelling, other conformers and a weakly bound molecule's free gliding are left out, so the spread isn't the whole error. These are single steps on an ideal face, and not rates of growth.", "celsius": [150, 250, 350, 450], "gas_pressure_Pa": 10, "log10_collisions_with_a_site_per_second": [5.3, 5.2, 5.2, 5.1], "reactions": [{"equation": "C₃H₇O* + H₂ → iPrOH + H*", "note": "Its path passes through a minimum at -1.48 eV in r²SCAN+rVV10, and its rate includes the wait there, with another state's vibrations standing in for that minimum's.", "vibrations": "calculated", "log10_reverse_rate_constant_per_second": {"r²SCAN+rVV10": [12.7, 12.7, 12.7, 12.7], "rev-vdW-DF2": [12.7, 12.7, 12.8, 12.8], "optB88-vdW": [12.3, 12.4, 12.5, 12.5], "spread": [0.4, 0.3, 0.3, 0.3]}, "desorption_of_its_by_product": {"log10_prefactor_per_second_at_250_C": 17.5, "arrhenius_activation_energy_eV_at_250_C": {"r²SCAN+rVV10": 0.49, "optB88-vdW": 0.47}, "log10_rate_constant_per_second": {"r²SCAN+rVV10": [11.7, 12.8, "at once", "at once"], "rev-vdW-DF2": ["at once", "at once", "at once", "at once"], "optB88-vdW": [11.9, 13.0, "at once", "at once"]}}, "log10_chance_that_a_colliding_molecule_reacts_before_it_leaves": {"r²SCAN+rVV10": [-6.9, -5.5, -4.8, -4.5], "rev-vdW-DF2": [-7.2, -6.2, -5.6, -5.1], "optB88-vdW": [-9.1, -7.5, -6.6, -6.0], "spread": [2.2, 2.0, 1.8, 1.5]}, "log10_rate_per_site_per_second": {"r²SCAN+rVV10": [-8.8, -4.2, -1.3, 0.4], "rev-vdW-DF2": [-6.5, -2.7, -0.6, 0.0], "optB88-vdW": [-7.4, -3.3, -1.5, -0.9], "spread": [2.3, 1.5, 0.9, 1.3]}}]}, "notes_on_the_results": {"doubts": ["The layer is crowded, in that its weakest molecule gains 0.8 eV less than a lone one in r²SCAN+rVV10. Any one molecule's loss can relieve that, so a fast loss may only thin the layer.", "No bound state of the whole molecule was found."]}, "run_times": ["r²SCAN+rVV10 relaxation, with the learned potential PET-MAD choosing the steps, 11 runs (140 to 152 atoms): 213 to 5,664 s each on 16 vCPUs (AMD EPYC, Intel Xeon).", "r²SCAN+rVV10 single point, with a search for lower electronic states, 16 runs (140 to 152 atoms): 859 to 2,118 s each on 16 vCPUs (AMD EPYC, Intel Xeon).", "r²SCAN+rVV10 relaxation of a molecule in the DFT code, with the learned potential PET-MAD choosing the steps, 3 runs (2 to 12 atoms): 13 to 32 s each on 8 vCPUs (AMD EPYC).", "r²SCAN+rVV10 single point of a molecule in the DFT code, with a search for lower electronic states, 3 runs (2 to 12 atoms): 18 to 33 s each on 8 vCPUs (AMD EPYC).", "search for the step's paths with the learned potential PET-MAD and D3(BJ) (152 atoms): 4,387 s on 32 vCPUs (Intel Xeon).", "r²SCAN+rVV10 search for saddles and their ends in the DFT code, with the learned potential PET-MAD choosing the steps, 6 runs (152 atoms): 3,549 to 38,048 s each on 16 vCPUs (AMD EPYC, Intel Xeon).", "anneals by molecular dynamics, and relaxations with a learned potential, and not DFT, 2 runs (140 atoms): 37 to 39 s each on one shared H100.", "rev-vdW-DF2 single point of a molecule in the DFT code, with a search for lower electronic states, 3 runs (2 to 12 atoms): 10 to 21 s each on 8 vCPUs (AMD EPYC).", "optB88-vdW single point of a molecule in the DFT code, with a search for lower electronic states, 3 runs (2 to 12 atoms): 10 to 21 s each on 8 vCPUs (AMD EPYC).", "RPBE single point of a molecule in the DFT code, with a search for lower electronic states, 3 runs (2 to 12 atoms): 6 to 13 s each on 8 vCPUs (AMD EPYC).", "rev-vdW-DF2 single point, with a search for lower electronic states (150 atoms): 886 s on 16 vCPUs (Intel Xeon).", "optB88-vdW single point, with a search for lower electronic states (150 atoms): 523 s on 16 vCPUs (AMD EPYC).", "RPBE single point, with a search for lower electronic states (150 atoms): 1,306 s on 16 vCPUs (Intel Xeon).", "rev-vdW-DF2 single points on 4 structures in the DFT code, with a search for lower electronic states, 2 runs (152 atoms): 1,960 to 2,600 s each on 16 vCPUs (AMD EPYC, Intel Xeon).", "optB88-vdW single points on 4 structures in the DFT code, with a search for lower electronic states, 2 runs (152 atoms): 1,874 to 2,327 s each on 16 vCPUs (AMD EPYC).", "RPBE single points on 4 structures in the DFT code, with a search for lower electronic states, 2 runs (152 atoms): 2,099 to 2,992 s each on 16 vCPUs (Intel Xeon).", "r²SCAN+rVV10 force constants by finite differences in the DFT code, 4 runs (140 to 152 atoms): 258 to 3,173 s each on 16 vCPUs (AMD EPYC).", "r²SCAN+rVV10 force constants by finite differences in the DFT code, 2 runs (2 to 12 atoms): 25 to 363 s each on 8 vCPUs (AMD EPYC)."]}